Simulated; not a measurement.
{"formula": "SrNi2Cu4", "space_group": "I4/mmm", "property": "relaxed structure and formation energy", "method": {"name": "r²SCAN", "program": "dft", "known_error": "On alloys and other crystals with few anions or none in our tests, it missed measured formation enthalpies by 0.05 eV per atom and volumes by 1.5% on average. Its competing phases and elements may have used any of our builds. Put on one zero, their energies agreed within 0.13 meV per atom in nine of ten, but about one magnetic run in fifty ended in another state."}, "notes": ["A learned potential took the relaxation's first steps, and DFT finished it. No distortion of lower symmetry was looked for, except any that an order of spins or orbitals brings, so the crystal may be unstable against one.", "The hull is built from a list of measured and predicted phases of these elements, in the same method. Most of those were relaxed by a learned potential and then loosely by DFT, which in a few left the potential's cell as it was.", "In our tests the cohesive energies of 22 transition metals missed by 0.4 eV per atom on average, and a compound carries its elements' errors in proportion.", "The states at the Fermi level are averaged over about 0.1 eV.", "The formation energy is relative to fcc Sr (ferromagnetic in r²SCAN, unlike the real metal; the moments lower that metal by about 8 meV per Sr atom), ferromagnetic fcc Ni and fcc Cu.", "Our list of phases has no other structure of this formula, so none was compared."], "caution": "Some of these results are doubtful; see the notes after them.", "values": {"formation_energy_eV_per_atom": 0.083, "energy_above_hull_meV_per_atom": 128, "cohesive_energy_eV_per_atom": 3.73, "band_gap_eV": 0.0, "states_at_fermi_level_per_eV_per_atom": 0.54, "unenhanced_sommerfeld_coefficient_mJ_per_K2_per_mol_of_atoms": 1.28, "density_g_per_cm3": 7.77, "volume_Å3_per_atom": 14.02, "magnetic_order": "none", "list_of_orders": [{"order": "parallel spins", "energy_meV_per_magnetic_atom": -0.8}, {"order": "no moments", "energy_meV_per_magnetic_atom": 0}], "dimensions_of_bonding": 3, "is_polar": false, "nearest_neighbours_Å": {"Ni–Ni": 2.45, "Cu–Cu": 2.46, "Sr–Cu": 2.74}, "neighbours": {"Sr": "12 Cu (4 at 2.74 and 8 at 3.00 Å)", "Ni": "2 Ni at 2.45 Å and 8 Cu at 2.60 Å", "Cu": "4 Cu (2 at 2.46 and 2 at 2.65 Å), 4 Ni at 2.60 Å and 3 Sr (1 at 2.74 and 2 at 3.00 Å)"}, "shortest_distances_of_other_pairs_Å": {"Sr–Ni": 3.39}, "lowest_mixture_of_other_formulas": [{"formula": "SrNiCu12", "space_group": "Fm-3c", "share_of_atoms": 0.667, "formation_energy_eV_per_atom": -0.049, "structure_is_by_analogy": true}, {"formula": "Sr2Ni3", "space_group": "P-3m1", "share_of_atoms": 0.238, "formation_energy_eV_per_atom": -0.048, "structure_is_from": "OQMD"}, {"formula": "Ni", "share_of_atoms": 0.095}], "energy_above_that_mixture_meV_per_atom": 128}, "structure": {"cell": {"a": 6.329, "c": 4.901}, "sites": [["Sr", "2a", 0, 0, 0], ["Ni", "4d", 0, 0.5, 0.25], ["Cu", "8h", 0.3061, 0.3061, 0]], "relaxed_in": "r²SCAN", "before_relaxation": {"source": "a calculated one from the Alexandria database", "space_group": "I4/mmm", "cell": {"a": 6.405, "c": 4.972}, "sites": [["Sr", "2a", 0, 0, 0], ["Ni", "4d", 0, 0.5, 0.25], ["Cu", "8h", 0.3064, 0.3064, 0]]}}, "notes_on_the_results": {"notes": ["This is the lowest state found from eight collinear starts. The list's distances and energies, per Ni, are from rougher runs with fewer k-points, on the structure relaxed from parallel spins. The differences below zero are too small for those runs to tell, and the lowest had no final run."]}, "run_times": {"relaxation_and_ground_state": ["The learned potential PET-OMat, first guess at the structure, which DFT may not use (7 atoms): 8 s on 4 vCPUs (AMD EPYC).", "r²SCAN single point, 12 runs: from 5 s (7 atoms, 320 k-points, light settings) to 2.1 min (14 atoms, 160 k-points, spin-polarised, light settings) on 4 vCPUs, summing to 6.2 min.", "r²SCAN single point (14 atoms, 180 k-points, spin-polarised, light settings): 12 s on 16 vCPUs (AMD EPYC).", "r²SCAN relaxation, 2 runs (7 atoms, 360 k-points, spin-polarised, 6 steps): 13 to 16 s each on 16 vCPUs (AMD EPYC).", "r²SCAN single point with band energies (7 atoms, 8×8×8 k-mesh, bands at 195 k-points): 18 s on 4 vCPUs (AMD EPYC).", "Together these used 38 vCPU-minutes."]}}